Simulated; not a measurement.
{"stack_from_the_bottom_up": "W(110) | 1 atomic plane of Ta(110) | W(110)", "subject": "The electrical resistance and the adhesion of a thin crystalline layer between two conductors, as at the floor of a via in a chip's wiring.", "series": ["Conductors on both sides of 1 atomic plane of Ta(110) (what changes is the conductor, and with it the match of the lattices)", "Films of Ta(110) between two crystals of W(110) (what changes is the film's thickness)"], "method": {"structure": "Plane-wave PAW r²SCAN in our DFT code, at 0 K, with a smooth cutoff centred on 450 eV and no spin–orbit coupling. The slab has 44 atoms and 29 Å², with vacuum beyond it and a dipole correction. Its crystals share one plane lattice, at which each bulk was relaxed along the normal. Each lead's outer planes keep that bulk's spacing, and the upper ones move as one block. The rest was relaxed with 26 k-points in the plane and 0.2 eV of Gaussian smearing, without spin.", "search": "The learned potentials PET-MAD-XS and PET-MAD proposed forms, in 360 relaxations and short anneals. Those varied each crystal's translation and twin, and the number of each lead's atoms at its face (by whole formula units), which come from or go to its bulk. 2 of 2 independent searches ended within 0.01 J/m² of PET-MAD's lowest. r²SCAN relaxed 1 form, and the lowest that kept both leads' crystals whole is given. The faces, their terminations and orientation, and the repeat were chosen, and not searched. The interfaces were kept sharp, so mixing and reaction weren't tried.", "resistance": "Landauer transmission at zero bias between two semi-infinite perfect crystals, from plane-wave PAW DFT in our DFT code, in r²SCAN, PBEsol, LAK (the meta-GGA of Lebeda, Aschebrock and Kümmel) and PBEsol+SOC (with spin–orbit coupling), all on one structure. The junction's potential comes from a slab of 84 atoms, with about 15 Å or more of each crystal, k-points that span 38 Å or more, a Gaussian smearing of 0.1 eV and no search for lower electronic states. Each crystal's potential comes from a bulk run of its own. The plane waves fade out smoothly around 330 eV in r²SCAN, 330 eV in PBEsol, 570 eV in LAK and 330 eV in PBEsol+SOC. The conductance per area, G, is averaged over the electrons' energies at 300 K, with the atoms at rest, and is summed over 2,465 inequivalent k-points in r²SCAN, which the program refined. With G₁ and G₂ the perfect crystals' ballistic conductances, the specific resistance is 1/G − (1/G₁ + 1/G₂)/2, a formula that takes the arriving electrons' directions to be randomised. 1 fΩ m² is 10⁻¹⁵ Ω m².", "adhesion": "The work of adhesion parts two materials. A bare lead is left with a perfect, pure face, for which any atoms come from or go to its bulk, and a film stays on its other side. The stack has the same layers from both ends, so only its upper side was parted. Each half keeps the stack's plane lattice, and was shaken and relaxed by r²SCAN, with no search for reconstructions. The energies are single points with 54 k-points and 0.15 eV of smearing, extrapolated to none, each with a search for lower electronic states, which tries other magnetic orders in r²SCAN only. PBEsol and RPBE use r²SCAN's structures, scaled evenly to their own mean volume of the two leads."}, "checks_and_errors": {"resistance": "This method missed its lab check. On sharp joins of 27 pairs of elemental metals, the main method differed from the resistances measured in cold, mostly sputtered multilayers by a factor of 1.8 on average, with 16 too high, and several off by over threefold. A magnet counted by a quarter of the sum of its two spins' resistances. Without the 4 pairs that mix most in those samples the mean factor was 1.6. Where two pairs' measurements differ by over 75%, it ordered them rightly 83% of the time. Through a layer of h-BN it was many orders of magnitude under the one measurement, whose transferred sheet may not have been in clean contact. We found no usable measurement for a conducting liner, a residue or a compound's join. As a second code, SIESTA with TBtrans repeated 88 of our smaller junctions in PBEsol, on the same structures and by the same formula. Of those, 53 had a liner or residue, and 81 were drawn at random. It gave no result on 2 more. It hadn't finished 2 more. Our DFT code's whole resistance differed from SIESTA's by a median 1.9%, and by at most 17%.", "adhesion": "Works of adhesion missed our lab check, on 12 similar pairs, nearly all with Cu. Clean cells at 0 K differed from the measurements, most of which were made hot, by 99% of their size on average (10 too high).", "our_tests_of_these_stacks": "In 12 stacks, longer leads with refined k-points moved the resistance by under 4%, but by 9% through graphene. In eight, denser k-points moved the work by under 1%. Relaxing 4 Å more of each lead moved the work by up to 3%, and the resistance by up to 4% in six joins and by 5, 9 and 21% through three crystalline films. In 11 such stacks drawn at random, a search of twice the effort from another seed found a form over 0.01 J/m² lower once, by 0.08 J/m². The match matters more: Mo(001) | TiN(001) | Mo(001) had about three times the resistance and twice the adhesion with Mo[100] along TiN[110], atom for atom, as with their cube axes aligned, at 8:9 cells.", "limits": "The film has no vacancies or grain boundaries, and its atoms are at rest, so it lacks a real film's own resistivity, and its resistance needn't rise with its thickness. A real liner is often amorphous, off its formula or oxidised. A small repeat has no widely spaced misfit dislocations, and fixes the crystals' orientation and strain."}, "layers_in_r²SCAN": {"lower W": {"crystal": "bcc", "surface_cells": 4, "principal_strains_in_the_plane_percent": [1.4, 1.4], "strain_along_the_normal_percent": -1.2}, "Ta": {"crystal": "bcc", "surface_cells": 4, "principal_strains_in_the_plane_percent": [-2.7, -2.7], "height_from_its_lowest_atom_to_its_highest_A": 0.0, "mean_and_largest_distance_of_an_atom_from_its_crystal's_site_A": [0.0, 0.0], "least_angle_between_its_closest_rows_and_those_of_the_crystal_below_deg": 0}, "upper W": {"crystal": "bcc", "surface_cells": 4, "principal_strains_in_the_plane_percent": [1.4, 1.4], "strain_along_the_normal_percent": -1.2, "least_angle_between_its_closest_rows_and_those_of_the_crystal_below_deg": 0}, "atoms_added_to_the_lower_and_the_upper_lead's_perfect_face": [0, 0]}, "resistance": {"by_method": {"r²SCAN": {"specific_resistance_fOhm_m2": 0.792, "conductance_per_fOhm_m2": 0.4826, "perfect_crystal's_ballistic_conductance_per_fOhm_m2": 0.781, "percent_of_channels_reflected": 38.2, "program's_estimate_of_the_k_sum's_error_in_the_conductance_percent": 0.5}, "PBEsol": {"specific_resistance_fOhm_m2": 0.706, "conductance_per_fOhm_m2": 0.5382, "perfect_crystal's_ballistic_conductance_per_fOhm_m2": 0.868, "percent_of_channels_reflected": 38.0, "program's_estimate_of_the_k_sum's_error_in_the_conductance_percent": 0.5}, "LAK": {"specific_resistance_fOhm_m2": 1.07, "conductance_per_fOhm_m2": 0.4033, "perfect_crystal's_ballistic_conductance_per_fOhm_m2": 0.71, "percent_of_channels_reflected": 43.2, "change_in_the_resistance_on_every_other_k_point_percent": 5.8}, "PBEsol+SOC": {"specific_resistance_fOhm_m2": 0.893, "conductance_per_fOhm_m2": 0.4412, "perfect_crystal's_ballistic_conductance_per_fOhm_m2": 0.728, "percent_of_channels_reflected": 39.4, "program's_estimate_of_the_k_sum's_error_in_the_conductance_percent": 0.7}}, "range_across_methods_as_percent_of_their_mean": 42.2, "what_it_adds_to_a_via_of_10_by_10_nm_in_r²SCAN_ohm": 7.92}, "adhesion": {"Ta | upper W": {"work_of_adhesion_J_m2": {"r²SCAN": 6.58, "PBEsol": 6.68, "RPBE": 5.78}, "work_functions_of_the_parted_faces_in_r²SCAN_eV": {"lower half": 4.83, "upper half": 4.75}}}, "with_copper_for_comparison": {"Cu(111) | 1 atomic plane of Ta(110) | Cu(111)": {"specific_resistance_fOhm_m2": {"r²SCAN": 0.983, "PBEsol": 0.976, "LAK": 0.995}, "work_of_adhesion_J_m2": {"r²SCAN": 3.96, "PBEsol": 4.15, "RPBE": 3.23}}}, "bonds_and_charges_in_r²SCAN": {"lower W | Ta": {"spacing_of_the_two_first_layers_A": 2.29, "their_ranges_of_heights_A": [0.0, 0.0], "pairs_of_the_two_materials": {"W-Ta": {"shortest_A": 2.8, "within_3.48_A": {"per_nm2": 54.8, "mean_A": 3.01}}}, "atoms_at_the_interface": {"lower W": {"W": {"atoms": 4, "mean_bader_charge_e": -0.24}}, "Ta": {"Ta": {"atoms": 4, "mean_bader_charge_e": 0.48}}}}, "Ta | upper W": {"spacing_of_the_two_first_layers_A": 2.29, "their_ranges_of_heights_A": [0.0, 0.0], "pairs_of_the_two_materials": {"Ta-W": {"shortest_A": 2.8, "within_3.48_A": {"per_nm2": 54.8, "mean_A": 3.01}}}, "atoms_at_the_interface": {"Ta": {"Ta": {"atoms": 4, "mean_bader_charge_e": 0.48}}, "upper W": {"W": {"atoms": 4, "mean_bader_charge_e": -0.24}}}}, "the leads' deeper relaxed planes": {"lower W": {"W": {"atoms": 8, "mean_bader_charge_e": 0.0}}, "upper W": {"W": {"atoms": 8, "mean_bader_charge_e": 0.0}}}, "net_bader_charge_e_per_nm2": {"lower W": -3.3, "Ta": 6.6, "upper W": -3.3}}, "structure": {"about": "The relaxed slab. Its first 8 atoms and its next 8 are perfect crystal, which the lower and the upper lead continue.", "cell_A": [[5.5673, 0.0, 0.0], [-1.8558, 5.2489, 0.0], [0.0, 0.0, 36.0]], "atoms_A": [["W", 0.0, 0.0, 8.715], ["W", -0.928, 2.624, 8.715], ["W", 2.784, 0.0, 8.715], ["W", 1.856, 2.624, 8.715], ["W", 0.928, 1.312, 6.5], ["W", 0.0, 3.937, 6.5], ["W", 3.712, 1.312, 6.5], ["W", 2.784, 3.937, 6.5], ["W", 2.785, 0.0, 26.556], ["W", 1.857, 2.624, 26.556], ["W", 0.001, 0.0, 26.556], ["W", -0.927, 2.624, 26.556], ["W", 3.713, 1.312, 28.771], ["W", 2.785, 3.936, 28.771], ["W", 0.929, 1.312, 28.771], ["W", 0.001, 3.936, 28.771], ["W", 0.928, 1.312, 15.343], ["W", 0.0, 3.937, 15.343], ["W", 3.712, 1.312, 15.343], ["W", 2.784, 3.937, 15.343], ["W", 1.856, 2.625, 13.143], ["W", 2.784, 0.0, 13.143], ["W", -0.928, 2.625, 13.143], ["W", 0.0, 0.0, 13.143], ["W", 2.784, 3.937, 10.934], ["W", 3.711, 1.312, 10.934], ["W", 0.0, 3.937, 10.934], ["W", 0.928, 1.312, 10.934], ["Ta", 0.001, 0.0, 17.635], ["Ta", -0.927, 2.624, 17.635], ["Ta", 2.784, 0.0, 17.635], ["Ta", 1.856, 2.624, 17.635], ["W", 3.712, 1.312, 19.927], ["W", 2.784, 3.937, 19.927], ["W", 0.928, 1.312, 19.927], ["W", 0.001, 3.937, 19.927], ["W", -0.927, 2.624, 22.127], ["W", 0.001, 0.0, 22.127], ["W", 1.857, 2.624, 22.127], ["W", 2.784, 0.0, 22.127], ["W", 0.001, 3.937, 24.336], ["W", 0.928, 1.312, 24.336], ["W", 2.784, 3.937, 24.336], ["W", 3.712, 1.312, 24.336]]}, "run_times": ["r²SCAN relaxation of a bulk crystal, in our DFT code, 2 runs (1 atoms): 5 s each on 8 vCPUs (AMD EPYC).", "r²SCAN relaxation of the bulk crystals on their common plane lattice, in our DFT code (1 atoms): 41 s on 16 vCPUs (Intel Xeon Platinum 8488C).", "search for the stack's forms with the learned potentials PET-MAD-XS and PET-MAD, 2 runs (44 atoms): 152 to 172 s each on 16 vCPUs (AMD EPYC).", "r²SCAN relaxation of the stack, in our DFT code (44 atoms): 229 s on 16 vCPUs (Intel Xeon 6975P-C).", "r²SCAN single point, in our DFT code, 3 runs (20 to 44 atoms): 318 to 724 s each on 16 vCPUs (Intel Xeon 6975P-C).", "r²SCAN relaxation of one of the parted halves, in our DFT code, 2 runs (20 to 24 atoms): 18 to 155 s each on 16 vCPUs (AMD EPYC, Intel Xeon).", "PBEsol relaxation of a bulk crystal, in our DFT code (1 atoms): 4 s on 8 vCPUs (AMD EPYC).", "PBEsol single point, in our DFT code, 3 runs (20 to 44 atoms): 173 to 605 s each on 16 vCPUs (AMD EPYC, Intel Xeon, Intel Xeon 6975P-C).", "RPBE relaxation of a bulk crystal, in our DFT code (1 atoms): 5 s on 8 vCPUs (AMD EPYC).", "RPBE single point, in our DFT code, 3 runs (20 to 44 atoms): 172 to 291 s each on 16 vCPUs (AMD EPYC 9755, AMD EPYC 9R45, Intel Xeon).", "r²SCAN transmission in our DFT code, 2 runs (84 atoms): 32 to 222 s each on one H100.", "PBEsol transmission in our DFT code, 2 runs (84 atoms): 30 to 208 s each on one H100.", "LAK transmission in our DFT code (84 atoms): 49 s on one H100.", "PBEsol+SOC transmission in our DFT code, 2 runs (84 atoms): 145 to 820 s each on one H100."]}